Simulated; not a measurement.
{"formula": "InAlSb2", "space_group": "R3m", "property": "point defect", "of": {"defect": "interstitial H"}, "method": {"name": "HSE06 supercell at one k-point, with the atoms held where r²SCAN+rVV10 left them after a search in PBEsol, and corrected for its size", "program": "VASP 6.6.1, with our DFT code for the band gap and the permittivities, and pydefect 0.10.1 for the correction", "known_error": "Hydrogen's levels were 0.09 eV from measured ones on average in eight semiconductors."}, "notes": ["Charges from +1 to −1 were calculated, in a supercell of 48 atoms whose images lie 11.9 Å apart. There, at one mean-value k-point, away from Γ, VASP relaxed 13 defect structures with PBEsol, and then, with r²SCAN+rVV10, the best at each charge that the defect held. A relaxation stops, often at its first step in the second functional, once it is predicted to gain under 4 meV more in the first or 8 meV in the second, and that gain is counted. One that runs out of steps may have up to 50 meV left. The size correction (after Kumagai and Oba) uses a static permittivity of 13.6 to 13.7 by axis.", "Only its likeliest places were calculated, so a lower one may have been missed. Only the nearest neighbours are listed, so longer bonds may be left out.", "The remaining notes are on the crystal's structure and ground state.", "Without spin–orbit coupling, a narrow gap in r²SCAN+rVV10 of a compound of Sb, Te, Hg or Tl can be too wide as well as too narrow.", "With spin–orbit coupling a gap in r²SCAN+rVV10 is usually too narrow, so it needn't be nearer the real one than the gap without."], "structure": {"cell": {"a": 4.48, "c": 21.959}, "sites": [["In", "3a", 0, 0, 0], ["Al", "3a", 0, 0, 0.4989], ["Sb", "3a", 0, 0, 0.1285], ["Sb", "3a", 0, 0, 0.6199]], "relaxed_in": "r²SCAN+rVV10", "starting_structure": "a calculated one from the Alexandria database"}, "values": {"host_band_gap_eV": 1.16, "stable_charges": [1, -1], "transition_levels": [{"charges": "+1/-1", "above_valence_band_eV": 0.48, "below_conduction_band_eV": 0.68}]}, "ground_state": {"method": "r²SCAN+rVV10", "program": "our DFT code", "energy_above_hull_meV_per_atom": 15, "magnetic_order": "none"}, "notes_on_the_results": {"notes": ["VASP then ran HSE06 on three of the defect's structures and on the perfect cell, with the atoms held. Those are the states that were stable in r²SCAN or might become so, and the hybrid hasn't tested any other charge. The valence-band top is the perfect cell's highest level, moved by r²SCAN's step from its k-point to the true top, and the gap of 1.2 eV is HSE06's by our DFT code. These values leave out spin–orbit coupling, which narrows the ground state's gap by 0.22 eV.", "As the Fermi level rises through the gap, the defect's charge goes from +1 to −1. (+1/−1) lies 0.48 eV above the valence-band top and 0.68 eV below the conduction-band bottom. It takes more than one electron at once (negative U), and there the charge 0 lies 0.45 eV higher by a hydrogen-like estimate.", "Counting from the valence-band top, the study from r²SCAN+rVV10's energies, in the same gap, has (+1/−1) at 0.31 eV.", "At a charge of +1, it has 1 Sb at 1.72 Å and 1 In at 2.00 Å. At a charge of −1, it has 2 Al at 1.82 Å.", "The remaining notes are on the crystal's structure and ground state.", "The crystal lies 15 meV per atom above another structure of this formula, one from Alexandria in space group I-42d."]}, "run_times": {"this_property": ["Our DFT code, r²SCAN single point, 2 runs (4 atoms): 4 s (108 k-points) and 7 s (338 k-points) on 4 vCPUs (AMD EPYC).", "Our DFT code, r²SCAN single point with band energies, 3 runs (4 atoms, 196 k-points): from 6 s (bands at 3 k-points) to 10 s (bands at 98 k-points) on 4 vCPUs (AMD EPYC), summing to 25 s.", "Our DFT code, HSE06 single point (4 atoms, 108 k-points): 15 s on 16 vCPUs (AMD EPYC).", "Our DFT code, r²SCAN DFPT Γ-point phonons, permittivity and Born charges with their ground state (4 atoms, 196 k-points, 9×9×9 k-mesh for the density and further k-points of its own for the field's response): 57 s on 16 vCPUs (AMD EPYC).", "pydefect, finite-size charge corrections, 15 runs: 2 to 3 s each on 4 vCPUs, summing to 33 s.", "Its runs, timed or not, include those on the perfect crystal, and the semilocal search for the defect's structures."]}}